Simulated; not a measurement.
{"material": "amorphous Nb₀.₇La₀.₃O₂.₂ on AlGaAs₂", "family": "amorphous insulators on silicon, germanium and other cubic channels", "design": {"channel": "AlGaAs2", "host": "Nb", "guest": "La", "share": 0.3, "nitrogen": 0}, "what": "one cell of amorphous Nb₀.₇La₀.₃O₂.₂", "formula": "La9Nb21O66", "method": "Quenched from the melt with the learned potential PET-MAD, which also gave the vibrations, and relaxed with its cell in r²SCAN (our DFT code). The gap with vibrations is from one snapshot, so its difference from the gap at rest is noisy. A gap is at Γ. It passes over one filled level for every 20 anions, and up to as many empty ones that are spread over fewer than ten atoms. Our DFT code is version 0.2.0, and VASP is version 6.6.1, in our patched build r10. PET-MAD gives forces in two ways, as the gradient of its energy and by a quicker direct prediction, which needn't agree with it. This cell was quenched with the gradient, and the glasses in the method's own check against measurements with the direct forces. The optical permittivity is from r²SCAN in VASP.", "check_against_measurements": {"summary": "This method failed its check, against internal photoemission from one group on 12 channels and photoemission from seven groups on silicon. Between channels, a change in the insulator's conduction edge over the channel's valence edge was 0.68 eV off (root mean square), where 0.5 was allowed and predicting no change gives 0.70. A change of insulator was 0.69 eV off for electrons, against 0.64, and 0.87 for holes, against 0.92. Without silica, both were about twice as far off as predicting no change. Against internal photoemission, the conduction edges of insulators other than silica lay 0.5 eV too low on silicon, on average, and 0.5 eV too high on germanium. Barriers for holes were 0.7 eV too high on average, and Al₂O₃'s and HfO₂'s on silicon 0.9 to 2.3 eV too high. Nine of the alloy channels weren't compared, SiGe among them. The channel's gap, which the barrier for electrons subtracts, is unchecked, as are the density, the permittivity and the bonds.", "properties": {}}, "caveats": ["By our own rule, a cell is partly crystallised if its cations' strongest Bragg peak is over half a perfect crystal's. Glassy ones have 0.15 to 0.4 of it, and some lie between.", "The hybrid's gaps of these glasses can miss those of real films by about 2 eV either way. Silica's is 9.9 eV against a measured 8.9 (Afanas'ev and Stesmans, 2000)."], "quench_ps": 13.8, "partly_crystallised": false, "density_g_cm3": 4.798, "optical_permittivity_zz": 4.128, "gap_ev": {"r2scan": 3.409, "hse06": 4.44, "dielectric_dependent_pbe0": 5.136, "dielectric_dependent_pbe0_with_vibrations": 4.834}, "cations": {"La": {"anions_around": 7.222, "median_bond_angstrom": 2.486}, "Nb": {"anions_around": 5.571, "median_bond_angstrom": 1.955}}, "largest_force_left_ev_angstrom": 0.036, "structure_from_learned_potential": {"lattice_angstrom": [[11.582, 0.0, 0.0], [0.0, 11.582, 0.0], [0.0, 0.0, 11.582]], "sites_fractional": [["O", 0.1731, 0.502, 0.0311], ["La", 0.3687, 0.6455, 0.0017], ["O", 0.9886, 0.7165, 0.4981], ["O", 0.2079, 0.6124, 0.4337], ["Nb", 0.406, 0.2073, 0.5526], ["O", 0.0844, 0.2845, 0.9875], ["O", 0.9425, 0.4558, 0.5221], ["Nb", 0.336, 0.6695, 0.3107], ["O", 0.2565, 0.2566, 0.2302], ["O", 0.8329, 0.734, 0.2755], ["O", 0.9249, 0.2887, 0.6935], ["O", 0.719, 0.3632, 0.17], ["O", 0.5016, 0.9591, 0.4937], ["O", 0.4673, 0.0593, 0.9945], ["La", 0.3461, 0.8875, 0.5814], ["Nb", 0.6558, 0.5851, 0.9555], ["O", 0.6776, 0.7736, 0.6275], ["O", 0.7456, 0.1389, 0.9555], ["Nb", 0.8638, 0.7778, 0.1306], ["O", 0.7014, 0.8911, 0.8262], ["O", 0.3334, 0.3453, 0.929], ["O", 0.3323, 0.3462, 0.459], ["Nb", 0.7725, 0.4414, 0.5044], ["Nb", 0.1711, 0.3816, 0.9061], ["Nb", 0.8247, 0.0717, 0.0739], ["O", 0.7537, 0.4629, 0.9385], ["O", 0.5237, 0.1809, 0.4578], ["O", 0.6689, 0.3869, 0.3833], ["O", 0.8204, 0.2574, 0.4469], ["O", 0.1723, 0.3003, 0.7529], ["O", 0.5378, 0.5307, 0.0527], ["O", 0.4341, 0.124, 0.6841], ["Nb", 0.4545, 0.3668, 0.8173], ["La", 0.7709, 0.3116, 0.8219], ["O", 0.4828, 0.3742, 0.238], ["Nb", 0.1131, 0.0914, 0.4913], ["O", 0.0785, 0.0845, 0.3438], ["O", 0.4344, 0.5629, 0.3892], ["Nb", 0.3732, 0.9898, 0.096], ["O", 0.343, 0.7974, 0.3996], ["O", 0.0547, 0.4759, 0.8187], ["O", 0.1742, 0.7065, 0.9116], ["O", 0.4781, 0.8922, 0.7438], ["O", 0.0978, 0.9202, 0.7777], ["Nb", 0.0537, 0.5781, 0.4623], ["O", 0.1346, 0.9273, 0.5381], ["O", 0.3362, 0.8493, 0.0329], ["O", 0.5307, 0.7083, 0.8985], ["Nb", 0.5621, 0.7561, 0.7383], ["Nb", 0.1063, 0.581, 0.1608], ["Nb", 0.8112, 0.129, 0.5509], ["O", 0.9628, 0.0759, 0.5687], ["O", 0.1309, 0.5079, 0.6068], ["O", 0.6391, 0.1329, 0.2566], ["O", 0.7377, 0.0218, 0.4612], ["La", 0.0882, 0.1765, 0.1615], ["Nb", 0.0522, 0.8374, 0.6559], ["O", 0.9952, 0.8649, 0.1511], ["La", 0.6033, 0.5387, 0.2471], ["O", 0.1928, 0.7294, 0.6616], ["Nb", 0.0599, 0.3546, 0.6495], ["La", 0.7812, 0.7984, 0.4633], ["O", 0.7305, 0.671, 0.0692], ["O", 0.263, 0.5062, 0.2394], ["Nb", 0.5674, 0.0003, 0.3575], ["La", 0.5761, 0.0557, 0.8209], ["O", 0.5325, 0.4992, 0.8244], ["La", 0.1064, 0.8868, 0.9906], ["Nb", 0.1397, 0.6219, 0.7828], ["Nb", 0.3396, 0.373, 0.2955], ["O", 0.44, 0.9936, 0.2472], ["O", 0.1992, 0.7078, 0.1839], ["O", 0.2796, 0.5313, 0.7964], ["O", 0.711, 0.4133, 0.6427], ["Nb", 0.7306, 0.2603, 0.2817], ["O", 0.1016, 0.2574, 0.5276], ["O", 0.5689, 0.2638, 0.846], ["Nb", 0.8234, 0.7937, 0.7992], ["O", 0.6376, 0.8669, 0.3263], ["O", 0.8649, 0.1759, 0.2015], ["O", 0.7706, 0.9245, 0.1078], ["O", 0.4202, 0.3527, 0.6578], ["La", 0.3451, 0.5321, 0.5777], ["O", 0.7279, 0.1431, 0.6842], ["O", 0.9722, 0.061, 0.021], ["O", 0.4492, 0.692, 0.6437], ["O", 0.9894, 0.6987, 0.7459], ["O", 0.2211, 0.0453, 0.0845], ["O", 0.8881, 0.87, 0.6572], ["O", 0.0317, 0.5306, 0.3036], ["O", 0.9771, 0.6424, 0.0942], ["O", 0.4426, 0.6841, 0.1927], ["O", 0.9042, 0.8147, 0.9343], ["O", 0.7414, 0.5888, 0.4574], ["O", 0.7291, 0.6619, 0.8103], ["O", 0.2805, 0.1019, 0.5067]]}, "structure_after_r2scan": {"lattice_angstrom": [[11.422, 0.026, 0.016], [0.026, 11.709, -0.207], [0.016, -0.207, 11.02]], "sites_fractional": [["O", 0.1569, 0.4819, 0.0365], ["La", 0.3521, 0.631, 0.0148], ["O", 1.0, 0.7244, 0.4902], ["O", 0.2217, 0.6048, 0.4265], ["Nb", 0.4321, 0.2045, 0.5345], ["O", 0.0724, 0.2689, 0.9555], ["O", 0.9466, 0.461, 0.5079], ["Nb", 0.3482, 0.6806, 0.3146], ["O", 0.2643, 0.2707, 0.1686], ["O", 0.788, 0.6944, 0.2729], ["O", 0.9297, 0.2802, 0.6705], ["O", 0.7399, 0.388, 0.1831], ["O", 0.4831, 0.0258, 0.5083], ["O", 0.4546, 0.0601, 0.992], ["La", 0.3442, 0.8986, 0.5826], ["Nb", 0.6319, 0.5633, 0.9233], ["O", 0.6694, 0.8065, 0.6346], ["O", 0.7564, 0.1208, 0.9778], ["Nb", 0.8339, 0.7436, 0.122], ["O", 0.6866, 0.8866, 0.8547], ["O", 0.3368, 0.333, 0.9062], ["O", 0.3531, 0.3086, 0.4179], ["Nb", 0.7699, 0.4526, 0.519], ["Nb", 0.1715, 0.3736, 0.8957], ["Nb", 0.8091, 0.0656, 0.1212], ["O", 0.7565, 0.4678, 0.922], ["O", 0.5662, 0.201, 0.4393], ["O", 0.6521, 0.4184, 0.395], ["O", 0.7994, 0.2705, 0.445], ["O", 0.1799, 0.3082, 0.724], ["O", 0.5339, 0.5164, 0.0461], ["O", 0.4622, 0.1768, 0.7067], ["Nb", 0.4687, 0.3343, 0.7983], ["La", 0.8123, 0.2987, 0.849], ["O", 0.5339, 0.2939, 0.2181], ["Nb", 0.1224, 0.0918, 0.4826], ["O", 0.1142, 0.0682, 0.3244], ["O", 0.4582, 0.6035, 0.4122], ["Nb", 0.362, 0.9916, 0.0983], ["O", 0.3312, 0.8199, 0.3918], ["O", 0.0394, 0.4634, 0.8107], ["O", 0.1254, 0.6833, 0.9476], ["O", 0.4672, 0.9158, 0.7582], ["O", 0.0905, 0.9174, 0.8003], ["Nb", 0.0607, 0.5836, 0.4525], ["O", 0.1344, 0.9337, 0.5503], ["O", 0.3173, 0.8494, 0.0365], ["O", 0.5093, 0.6996, 0.8937], ["Nb", 0.5509, 0.7787, 0.7508], ["Nb", 0.069, 0.6033, 0.1286], ["Nb", 0.8129, 0.145, 0.5504], ["O", 0.9637, 0.0817, 0.5451], ["O", 0.1326, 0.5124, 0.6027], ["O", 0.6695, 0.1037, 0.2408], ["O", 0.7385, 0.0279, 0.4664], ["La", 0.0761, 0.198, 0.1621], ["Nb", 0.0532, 0.838, 0.664], ["O", 0.0072, 0.7659, 0.1581], ["La", 0.6125, 0.5696, 0.2449], ["O", 0.1835, 0.7275, 0.6811], ["Nb", 0.0604, 0.3567, 0.6213], ["La", 0.7809, 0.8043, 0.4661], ["O", 0.7006, 0.6732, 0.0492], ["O", 0.3668, 0.4926, 0.2244], ["Nb", 0.5732, 0.0157, 0.3603], ["La", 0.5921, 0.0659, 0.8359], ["O", 0.5193, 0.4876, 0.7983], ["La", 0.0961, 0.8882, 0.0151], ["Nb", 0.1129, 0.6132, 0.7921], ["Nb", 0.3803, 0.3416, 0.2534], ["O", 0.4401, 0.0136, 0.2525], ["O", 0.2201, 0.6725, 0.1857], ["O", 0.2618, 0.5372, 0.8115], ["O", 0.728, 0.4083, 0.6656], ["Nb", 0.6967, 0.282, 0.2834], ["O", 0.0996, 0.2612, 0.4877], ["O", 0.5969, 0.2768, 0.8734], ["Nb", 0.8106, 0.7933, 0.7995], ["O", 0.6126, 0.868, 0.356], ["O", 0.8592, 0.1996, 0.2139], ["O", 0.7915, 0.9041, 0.1543], ["O", 0.4363, 0.359, 0.6226], ["La", 0.3573, 0.5426, 0.5895], ["O", 0.7427, 0.1474, 0.7011], ["O", 0.9687, 0.0426, 0.0807], ["O", 0.4393, 0.7183, 0.6429], ["O", 0.971, 0.6957, 0.7428], ["O", 0.2117, 0.0505, 0.088], ["O", 0.8864, 0.8763, 0.6655], ["O", 0.0372, 0.5414, 0.2852], ["O", 0.9195, 0.5916, 0.0686], ["O", 0.4582, 0.702, 0.192], ["O", 0.8898, 0.8068, 0.9458], ["O", 0.749, 0.6053, 0.5059], ["O", 0.7126, 0.6649, 0.7946], ["O", 0.2821, 0.1132, 0.5327]]}, "run_times": ["r²SCAN and HSE06 on the channel's crystal in our DFT code (8 atoms): 41 s on 16 vCPUs (AMD EPYC).", "melt and quench of the insulator on the channel with PET-MAD, 10 runs (228 atoms): 443 to 1,061 s each on 16 vCPUs (AMD EPYC, Intel Xeon).", "r²SCAN relaxation of the stack in our DFT code, 10 runs (228 atoms): 332 to 730 s each on 16 vCPUs (Intel Xeon).", "melt, quench and vibrations of the glass with PET-MAD, on its energy's gradient, 6 runs (96 atoms): 3,297 to 3,760 s each on 4 vCPUs (AMD EPYC).", "r²SCAN relaxation of the glass in our DFT code, 6 runs (96 atoms): 187 to 594 s each on 16 vCPUs (AMD EPYC).", "levels of the glass in our DFT code, once with HSE06 and twice with dielectric-dependent PBE0, 6 runs (96 atoms): 246 to 633 s each on 16 vCPUs (AMD EPYC, Intel Xeon)."]}